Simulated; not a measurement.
{"formula": "KLi4NbO5", "space_group": "P-1", "property": "point defect", "of": {"defect": "interstitial H"}, "method": {"name": "HSE06 supercell at one k-point, with the atoms held where r²SCAN left them after a search in PBEsol, and corrected for its size", "program": "VASP 6.6.1, with our DFT code for the band gap and the permittivities, and pydefect 0.10.1 for the correction", "known_error": "Hydrogen's levels were 0.09 eV from measured ones on average in eight semiconductors, though in wide gaps it came out deep where a shallow state is also seen."}, "notes": ["Charges from +1 to −3 were calculated, in a supercell of 88 atoms whose images lie 10.3 Å apart. There, at one mean-value k-point, away from Γ, VASP relaxed 17 defect structures with PBEsol, and then, with r²SCAN, the best at each charge that the defect held. A relaxation stops, often at its first step in the second functional, once it is predicted to gain under 4 meV more in the first or 8 meV in the second, and that gain is counted. One that runs out of steps may have up to 50 meV left. The size correction (after Kumagai and Oba) uses a static permittivity of 9.7 to 13.5 by axis.", "The study in r²SCAN has these doubts. A charge more negative than −1 would be unusual for this defect, and isn't counted. Its last electrons may be trapped on the host's atoms beside it. Whether a charge more negative than −1 is stable isn't known, since that turns on an energy that this method can't give. The hybrid ran only on its structures, so a level beside a charge of −2 isn't settled here either.", "Only its likeliest places were calculated, so a lower one may have been missed. Only the nearest neighbours are listed, so longer bonds may be left out.", "In such a compound of Nb, HSE06's gap may be too wide as well as too narrow, and the levels' depths err with it.", "The remaining notes are on the crystal's structure and ground state.", "In a wide-gap oxide of Ti, V, Nb, Ta, Mo or W, the gap in r²SCAN is typically 0 to 15% below the measured edge of absorption, by our tests."], "caution": "Some of these results are doubtful; see the notes after them.", "values": {"host_band_gap_eV": 5.59, "stable_charges": [1, -1], "further_charges_may_be_stable": true, "transition_levels": [{"charges": "+1/-1", "above_valence_band_eV": 3.96, "below_conduction_band_eV": 1.64}]}, "structure": {"cell": {"a": 5.774, "b": 5.886, "c": 8.212, "alpha": 88.22, "beta": 79.08, "gamma": 60.74}, "sites": [["K", "2i", 0.1139, 0.237, 0.0829], ["Li", "2i", 0.0952, 0.6107, 0.4159], ["Li", "2i", 0.1603, -0.0018, 0.3788], ["Li", "2i", 0.3859, 0.6637, 0.1142], ["Li", "2i", 0.4079, 0.3956, 0.602], ["Nb", "2i", 0.3558, 0.9396, 0.6988], ["O", "2i", 0.0221, 0.8158, 0.2257], ["O", "2i", 0.2408, 0.7562, 0.553], ["O", "2i", 0.2799, 0.2351, 0.4659], ["O", "2i", 0.424, 0.7125, 0.869], ["O", "2i", 0.474, 0.1649, 0.7785]], "relaxed_in": "r²SCAN", "starting_structure": "a calculated one from the Materials Project"}, "ground_state": {"method": "r²SCAN", "program": "our DFT code", "energy_above_hull_meV_per_atom": 0, "magnetic_order": "none"}, "notes_on_the_results": {"notes": ["VASP then ran HSE06 on four of the defect's structures and on the perfect cell, with the atoms held. Those are the states that were stable in r²SCAN or might become so, and the hybrid hasn't tested any other charge. The valence-band top is the perfect cell's highest level, moved by r²SCAN's step from its k-point to the true top, and the gap of 5.6 eV is HSE06's by our DFT code.", "As the Fermi level rises through the gap, the defect's charge seems to go from +1 to −1, then −2. (+1/−1) lies 3.96 eV above the valence-band top and 1.64 eV below the conduction-band bottom. It takes more than one electron at once (negative U), and there the charge 0 lies 0.13 eV higher. (−1/−2) isn't settled, and came out 5.22 eV above the valence-band top and 0.38 eV below the conduction-band bottom.", "Counting from the valence-band top, the study from r²SCAN's energies, in the same gap, has (+1/−1) at 3.86 eV; (−1/−2) at 5.29 eV. Not all of that study's levels are settled.", "At a charge of +1, it has 1 O at 0.97 Å. At a charge of −1, it has 1 Li at 1.81 Å, 1 Nb at 1.92 Å and 1 K at 2.28 Å. At a charge of −2, with one unpaired electron and 84% of the atoms' spin on one Nb, it has 2 Li at 1.72 to 2.28 Å, 1 Nb at 1.91 Å and 1 K at 2.31 Å."]}, "run_times": {"this_property": ["Our DFT code, r²SCAN single point (22 atoms, 48 k-points): 10 s on 4 vCPUs (AMD EPYC).", "Our DFT code, HSE06 single point with band energies (22 atoms, 24 k-points, bands at 5 k-points): 2.1 min on 16 vCPUs (AMD EPYC).", "Our DFT code, r²SCAN single point with band energies (22 atoms, 75 k-points, bands at 4 k-points): 7 s on 16 vCPUs (AMD EPYC).", "Our DFT code, r²SCAN DFPT Γ-point phonons, permittivity and Born charges with their ground state (22 atoms, 48 k-points, further k-points of its own for the field's response): 42 s on 16 vCPUs (AMD EPYC).", "pydefect, finite-size charge corrections, 22 runs: 2 to 3 s each on 4 vCPUs, summing to 53 s.", "Its runs, timed or not, include those on the perfect crystal, and the semilocal search for the defect's structures."]}}